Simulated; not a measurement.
{"material": "amorphous SiO₂/largely crystalline HfO₂ with an oxide layer of 75% Ba and 25% Y", "family": "dipole layers between amorphous silica and largely crystalline hafnia", "design": {"dopant": "Ba", "codopant": "Y", "share": 25}, "added_cations_1e14_per_cm2": {"Ba": 5.44, "Y": 1.81}, "method": "Learned potentials made this structure. NEP89 quenched the two films, and PET-MAD relaxed them, and then, with every mass set to 25 u, melted the middle of the stack at 5000 K, held it at 3200 K for 4.5 ps, cooled it to 1400 K in 9 ps and then to 100 K, and relaxed it. r²SCAN at 500 eV (PAW, Γ point, dipole correction) then relaxed it for up to 12 steps, towards 0.12 eV/Å. Atoms tagged 0 stayed where the potentials put them, and those tagged 2 moved as one body. The undoped stacks' and crystalline oxides' values were calculated beforehand in the DFT code, with the same PAW files. A threshold shift is the vacuum step of a blank, which is the same stack with a layer of HfO₂, less this stack's.", "check_against_measurements": "This method missed its check: for six elements, differences between mean shifts were 0.32 V off, where 0.25 was allowed and predicting no change gives 0.44. That supports a large change's direction, and not its size. The other quantities are unchecked. No measured shift was compared for Ba. Measured with Y alone, in other stacks: −0.14 V for 0.1 nm of its oxide, and −0.22 V for 0.7 nm (Zheng et al., IEEE Transactions on Electron Devices, 2022).", "limits": "There is no silicon channel, gate metal or fixed charge, and the layer was put at the interface by hand. The potentials have no explicit long-range electrostatics. PET-MAD's energies favour large dipoles more than r²SCAN's do, so it probably exaggerates differences between layers. The slab's free faces can set its gap. The melt's height is fixed by an assumed volume for each oxide, which the added thickness mostly repeats.", "note": "This is one small glass. Its step scatters from glass to glass by 0.6 to 1.2 V, depending on the layer, so only the mean of many is a prediction. A state's shares are as the DFT code divides it among the atoms, and another division would give other shares.", "zero_of_the_shifts": "The blank only adds HfO₂ to HfO₂, which should shift nothing, yet its vacuum step lies 0.26 ± 0.05 V from that of the stack with no layer, for an unknown cause. So the zero of these shifts is unsure by about that much, and those from the blank were mostly more negative than the measured ones.", "threshold_shift_of_all_cells_V": {"mean": -1.22, "standard_error": 0.086, "cells": 128, "mean_from_the_stack_with_no_layer": -0.955}, "r2SCAN": {"vacuum_step_hafnia_less_silica_eV": 0.008, "slab_gap_eV": 3.586, "highest_filled_state_shares": {"O": 0.92, "Si": 0.0, "Hf": 0.02, "Ba": 0.06, "Y": 0.0}, "lowest_empty_state_shares": {"O": 0.67, "Si": 0.27, "Hf": 0.0, "Ba": 0.06, "Y": 0.0}, "threshold_shift_V": -1.833, "largest_force_left_eV_per_angstrom": 0.174, "dopants": {"Ba": {"effective_coordination_number": 4.7, "oxygen_bond_angstrom": 2.704, "share_of_its_oxygens_on_Si": 0.48, "share_of_its_oxygens_on_Hf": 0.57}, "Y": {"effective_coordination_number": 6.45, "oxygen_bond_angstrom": 2.317, "share_of_its_oxygens_on_Si": 0.31, "share_of_its_oxygens_on_Hf": 0.85}}, "Si_O_Si_bridges": 43, "oxygens_on_one_Si": 10, "O_O_bonds": 0}, "structure_from_the_learned_potentials": {"cell_angstrom": [10.5, 10.5, 30.0], "elements": "O Si O O O O O O Si Si O O O Si O O O Si O O Si O O O Si Si O Si Si Si Si O O O O O O Si Si O Si O Si O O O O O Si Si O O O Si O O O Si O O Si O Si O O Si Si O O O O O Hf O O O Hf O O O O O O O O O Hf O Hf O O O O O O O Hf O O O O O Hf O Hf O O O Hf O Hf Hf Hf O O O Hf O Hf Hf O O O Hf Hf O Hf O Hf O O Hf O O O Hf O Hf Hf Hf O Hf O O O Ba Y Y Ba O O Ba O O Ba O O O O Ba Ba", "tags": "11000011000111110101000110110001100010001001010111000100100101010110100021211122221122221212212211122111121222221212111121122122212211111212211111111111111111111", "positions_angstrom": [[8.605, 2.734, 11.807], [0.853, 1.1, 9.55], [7.84, 9.416, 5.944], [8.157, 5.403, 7.733], [1.144, 0.239, 6.19], [3.814, 4.537, 5.931], [6.667, 8.961, 10.751], [6.874, 0.935, 9.941], [5.002, 1.686, 6.466], [2.759, 5.348, 6.894], [5.724, 2.92, 5.72], [3.526, 1.468, 12.318], [4.534, 10.294, 10.198], [1.622, 0.62, 16.872], [6.291, 7.04, 12.364], [2.703, 9.847, 16.835], [7.448, 3.324, 9.241], [8.621, 4.365, 11.642], [1.737, 1.59, 8.312], [0.503, 8.775, 13.051], [8.158, 5.497, 6.105], [0.932, 2.723, 5.992], [3.029, 6.828, 6.312], [9.182, 4.883, 10.185], [9.778, 9.181, 12.128], [9.995, 9.21, 8.996], [9.882, 8.702, 10.53], [0.171, 4.09, 13.742], [6.322, 9.556, 6.51], [4.019, 7.942, 6.928], [8.679, 4.283, 8.783], [5.158, 5.627, 10.315], [7.081, 4.706, 11.861], [1.177, 5.092, 6.792], [6.14, 9.698, 8.128], [0.122, 8.522, 5.948], [5.898, 5.827, 16.047], [4.744, 5.787, 8.79], [5.435, 4.437, 6.175], [9.903, 0.354, 9.046], [5.752, 5.62, 11.9], [5.652, 0.36, 5.849], [0.051, 3.935, 6.57], [4.571, 5.02, 12.767], [9.838, 3.474, 7.965], [4.717, 2.431, 10.277], [8.956, 8.503, 7.984], [0.306, 2.296, 10.508], [9.986, 1.912, 11.88], [6.163, 2.278, 9.388], [4.578, 7.365, 8.364], [5.369, 8.294, 6.096], [9.338, 4.465, 5.616], [6.693, 8.62, 12.386], [8.583, 6.984, 5.705], [2.973, 9.179, 6.837], [0.354, 2.535, 13.098], [1.333, 9.26, 6.794], [5.412, 1.902, 8.011], [9.755, 4.929, 12.641], [9.041, 8.372, 6.362], [5.753, 9.349, 13.44], [1.845, 1.586, 6.693], [8.314, 8.763, 12.737], [5.596, 4.886, 7.737], [3.747, 1.08, 10.794], [6.076, 10.028, 9.726], [3.397, 1.702, 6.283], [9.75, 0.352, 12.072], [3.217, 5.222, 8.476], [0.969, 8.95, 8.351], [6.674, 5.241, 5.476], [6.499, 7.817, 24.098], [6.459, 3.066, 15.533], [10.455, 6.078, 24.471], [4.116, 0.664, 18.861], [8.116, 9.455, 18.914], [9.354, 2.581, 20.887], [2.397, 9.574, 24.518], [5.202, 9.566, 24.467], [2.716, 4.319, 22.694], [10.496, 4.33, 22.508], [4.094, 9.46, 20.831], [1.334, 0.586, 18.546], [2.398, 6.069, 24.512], [7.971, 0.82, 22.707], [6.497, 0.817, 24.094], [7.643, 9.571, 24.524], [0.422, 4.251, 20.507], [0.002, 0.821, 22.511], [7.723, 9.758, 17.034], [10.447, 2.582, 24.462], [2.721, 0.819, 22.703], [1.552, 7.916, 18.731], [5.252, 7.811, 22.509], [7.974, 7.824, 22.713], [2.838, 9.489, 19.054], [6.64, 5.988, 20.557], [4.145, 2.63, 20.842], [5.245, 4.316, 22.502], [2.391, 2.573, 24.513], [6.512, 2.393, 20.012], [5.301, 0.807, 20.438], [9.371, 9.527, 20.852], [7.275, 4.523, 16.485], [0.004, 7.835, 22.518], [6.561, 9.763, 20.171], [7.968, 4.325, 22.701], [3.836, 6.068, 22.985], [7.638, 2.571, 24.513], [9.086, 6.074, 22.997], [1.248, 4.323, 24.091], [2.646, 6.067, 18.761], [5.251, 0.813, 22.506], [2.232, 2.13, 16.693], [5.2, 6.062, 24.463], [5.434, 7.725, 20.311], [1.346, 2.417, 20.543], [0.276, 7.858, 20.411], [8.196, 6.151, 19.149], [5.196, 2.569, 24.46], [9.07, 0.825, 19.009], [0.397, 0.209, 15.93], [1.254, 7.824, 24.101], [1.248, 0.823, 24.096], [1.428, 9.624, 20.596], [3.837, 9.57, 22.99], [7.643, 6.067, 24.522], [9.081, 2.574, 22.988], [1.838, 5.948, 16.92], [10.453, 9.582, 24.482], [3.832, 2.57, 22.983], [1.407, 6.08, 20.462], [6.944, 4.449, 18.551], [4.116, 4.47, 18.69], [8.281, 2.722, 19.112], [9.497, 4.402, 19.126], [6.494, 4.318, 24.09], [0.143, 0.75, 20.387], [9.09, 9.574, 23.002], [2.722, 7.822, 22.706], [5.392, 4.371, 20.24], [1.523, 4.246, 18.765], [9.355, 6.227, 20.87], [8.864, 5.863, 17.07], [2.644, 10.056, 13.64], [0.085, 4.39, 17.045], [2.861, 2.536, 18.912], [0.199, 8.007, 16.361], [6.866, 7.697, 18.762], [4.132, 6.078, 20.78], [4.009, 4.215, 15.236], [9.796, 3.968, 15.066], [9.448, 7.883, 18.825], [2.63, 4.102, 11.506], [2.152, 0.565, 10.423], [1.654, 4.652, 13.821], [8.736, 2.913, 17.195], [4.114, 7.803, 18.722], [5.702, 8.282, 16.319], [8.367, 1.194, 15.342]]}, "structure_after_r2SCAN": {"cell_angstrom": [10.5, 10.5, 30.0], "elements": "O Si O O O O O O Si Si O O O Si O O O Si O O Si O O O Si Si O Si Si Si Si O O O O O O Si Si O Si O Si O O O O O Si Si O O O Si O O O Si O O Si O Si O O Si Si O O O O O Hf O O O Hf O O O O O O O O O Hf O Hf O O O O O O O Hf O O O O O Hf O Hf O O O Hf O Hf Hf Hf O O O Hf O Hf Hf O O O Hf Hf O Hf O Hf O O Hf O O O Hf O Hf Hf Hf O Hf O O O Ba Y Y Ba O O Ba O O Ba O O O O Ba Ba", "tags": "11000011000111110101000110110001100010001001010111000100100101010110100021211122221122221212212211122111121222221212111121122122212211111212211111111111111111111", "positions_angstrom": [[8.529, 2.825, 11.751], [0.862, 1.096, 9.563], [7.84, 9.416, 5.944], [8.157, 5.403, 7.733], [1.144, 0.239, 6.19], [3.814, 4.537, 5.931], [6.765, 8.977, 10.722], [6.899, 0.942, 9.913], [5.002, 1.686, 6.466], [2.759, 5.348, 6.894], [5.724, 2.92, 5.72], [3.522, 1.535, 12.317], [4.574, 10.294, 10.248], [2.057, 0.493, 16.674], [5.951, 7.209, 12.355], [3.112, 9.708, 16.592], [7.448, 3.324, 9.241], [8.728, 4.45, 11.603], [1.737, 1.59, 8.312], [0.513, 8.849, 12.995], [8.158, 5.497, 6.105], [0.932, 2.723, 5.992], [3.029, 6.828, 6.312], [9.224, 4.937, 10.126], [9.758, 9.121, 12.081], [9.995, 9.21, 8.996], [9.937, 8.662, 10.498], [0.074, 3.904, 13.733], [6.322, 9.556, 6.51], [4.019, 7.942, 6.928], [8.679, 4.283, 8.783], [5.234, 5.613, 10.297], [7.311, 5.081, 11.933], [1.177, 5.092, 6.792], [6.14, 9.698, 8.128], [0.122, 8.522, 5.948], [6.474, 5.648, 15.727], [4.744, 5.787, 8.79], [5.435, 4.437, 6.175], [9.903, 0.354, 9.046], [5.797, 5.681, 11.9], [5.652, 0.36, 5.849], [0.051, 3.935, 6.57], [4.725, 4.889, 12.752], [9.838, 3.474, 7.965], [4.736, 2.43, 10.277], [8.956, 8.503, 7.984], [0.248, 2.226, 10.559], [9.806, 1.833, 11.849], [6.166, 2.277, 9.386], [4.578, 7.365, 8.364], [5.369, 8.294, 6.096], [9.338, 4.465, 5.616], [6.77, 8.629, 12.362], [8.583, 6.984, 5.705], [2.973, 9.179, 6.837], [0.133, 2.326, 13.161], [1.333, 9.26, 6.794], [5.412, 1.902, 8.011], [10.064, 4.82, 12.454], [9.041, 8.372, 6.362], [6.136, 9.543, 13.478], [1.845, 1.586, 6.693], [8.391, 8.436, 12.627], [5.596, 4.886, 7.737], [3.77, 1.089, 10.81], [6.105, 10.032, 9.731], [3.397, 1.702, 6.283], [9.464, 0.28, 12.002], [3.217, 5.222, 8.476], [0.969, 8.95, 8.351], [6.674, 5.241, 5.476], [7.001, 7.65, 23.843], [6.782, 2.797, 15.608], [10.957, 5.912, 24.216], [4.582, 0.508, 18.609], [8.604, 9.275, 18.702], [9.836, 2.418, 20.626], [2.899, 9.408, 24.264], [5.704, 9.399, 24.213], [3.217, 4.152, 22.44], [10.998, 4.163, 22.253], [4.574, 9.293, 20.572], [1.777, 0.442, 18.316], [2.9, 5.902, 24.258], [8.473, 0.653, 22.452], [6.999, 0.651, 23.84], [8.145, 9.404, 24.269], [0.907, 4.1, 20.254], [0.504, 0.655, 22.256], [8.235, 9.516, 16.798], [10.949, 2.415, 24.207], [3.223, 0.653, 22.448], [2.047, 7.748, 18.498], [5.754, 7.645, 22.255], [8.476, 7.658, 22.459], [3.324, 9.331, 18.822], [7.128, 5.803, 20.308], [4.64, 2.477, 20.579], [5.747, 4.149, 22.247], [2.893, 2.407, 24.258], [6.996, 2.21, 19.708], [5.781, 0.654, 20.182], [9.854, 9.354, 20.609], [7.824, 4.324, 16.18], [0.506, 7.669, 22.264], [7.028, 9.604, 19.913], [8.47, 4.159, 22.446], [4.338, 5.902, 22.73], [8.14, 2.404, 24.258], [9.588, 5.908, 22.743], [1.75, 4.156, 23.836], [3.147, 5.913, 18.546], [5.753, 0.646, 22.252], [2.676, 1.993, 16.467], [5.702, 5.895, 24.208], [5.924, 7.551, 20.059], [1.829, 2.262, 20.292], [0.778, 7.698, 20.179], [8.709, 5.968, 18.894], [5.698, 2.403, 24.205], [9.533, 0.64, 18.775], [0.861, 0.125, 15.664], [1.755, 7.658, 23.846], [1.75, 0.656, 23.841], [1.911, 9.474, 20.347], [4.339, 9.403, 22.735], [8.145, 5.9, 24.267], [9.583, 2.408, 22.733], [2.387, 5.804, 16.673], [10.955, 9.416, 24.227], [4.334, 2.403, 22.729], [1.909, 5.918, 20.232], [7.49, 4.276, 18.296], [4.629, 4.303, 18.399], [8.792, 2.564, 18.84], [10.015, 4.226, 18.858], [6.995, 4.152, 23.835], [0.608, 0.597, 20.148], [9.592, 9.408, 22.747], [3.224, 7.655, 22.451], [5.908, 4.192, 19.959], [2.011, 4.106, 18.493], [9.862, 6.045, 20.613], [9.433, 5.725, 16.893], [2.631, 10.083, 13.663], [0.618, 4.229, 16.728], [3.336, 2.385, 18.689], [0.604, 7.854, 16.221], [7.364, 7.521, 18.535], [4.618, 5.91, 20.49], [4.484, 4.003, 15.336], [9.465, 4.043, 14.845], [9.949, 7.735, 18.6], [2.666, 4.037, 11.748], [2.178, 0.58, 10.417], [1.55, 4.273, 14.194], [9.352, 2.685, 16.947], [4.609, 7.658, 18.456], [6.161, 8.098, 16.096], [8.614, 0.93, 15.183]]}, "run_times": ["melt and quench of 2 cells with the learned potential PET-MAD, 64 runs (161 atoms): 1,936 to 6,638 s each on 4 vCPUs (AMD EPYC, Intel Xeon).", "r²SCAN relaxation, 128 runs (161 atoms): 107 to 960 s each on 16 vCPUs (AMD EPYC, Intel Xeon).", "HSE06 single point, 4 runs (161 atoms): 423 to 945 s each on 16 vCPUs (AMD EPYC, Intel Xeon)."]}